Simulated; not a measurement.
{"formula": "ScNiZn4", "space_group": "Pmma", "property": "plasma frequency and Fermi velocity", "method": {"name": "r²SCAN", "program": "The DFT code and BoltzTraP2 26.3.1", "known_error": "In our tests on 28 metals, its plasma frequencies missed the measured ones by 13% in the median and were mostly too high, most of all in the magnets Fe and FeSn, at 1.7 and 2.6 times the measured."}, "notes": ["BoltzTraP2 interpolated the bands from 1260 irreducible k-points. The sums over the Fermi surface are at 300 K, without spin–orbit coupling. The plasma frequency is Drude's, unscreened. All electrons are taken to have one mean free path λ, which isn't calculated. Correlations that make electrons heavier are left out."], "caution": "The crystal's structure or ground state is in some doubt; see the notes after the results.", "structure": {"cell": {"a": 7.005, "b": 3.975, "c": 6.46}, "sites": [["Sc", "2e", 0.25, 0, 0.3873], ["Ni", "2e", 0.25, 0, 0.7698], ["Zn", "2a", 0, 0, 0], ["Zn", "2f", 0.25, 0.5, 0.0469], ["Zn", "4j", 0.057, 0.5, 0.6879]], "relaxed_in": "r²SCAN", "starting_structure": "a calculated one from the Alexandria database"}, "values": {"plasma_frequency_eV": 4.3, "rms_fermi_velocity_1e5_m_per_s": 5.13, "resistivity_times_mean_free_path_1e-16_ohm_m2": 14.5, "lowest_plasma_frequency_eV": 3.14, "highest_plasma_frequency_eV": 5.6, "resistivity_times_mean_free_path_along_best_axis_1e-16_ohm_m2": 9.16, "resistivity_times_mean_free_path_along_worst_axis_1e-16_ohm_m2": 24.0}, "ground_state": {"method": "r²SCAN", "program": "dft", "energy_above_hull_meV_per_atom": 39, "magnetic_order": "none"}, "notes_on_the_results": {"notes": ["The plasma frequency is 5.60 eV along b, 3.77 along a and 3.14 along c, with a root mean square of 4.30. On their own k-mesh, these sums have 0.40 states per eV and atom at the Fermi level.", "The resistivity times λ is 9.16 × 10⁻¹⁶ Ω m² along b, 18.0 along a and 24.0 along c, with a harmonic mean of 14.5.", "The remaining notes are on the crystal's structure and ground state.", "The crystal lies 39 meV per atom above another structure of this formula, one from our own calculations in space group P-62m."]}, "run_times": {"this_property": ["r²SCAN single point with band energies, 7 runs (12 atoms, 240 k-points): from 10 s (bands at 81 k-points) to 39 s (bands at 1,260 k-points) on 16 vCPUs (AMD EPYC), summing to 2.2 min.", "BoltzTraP2, band interpolation and Boltzmann transport, 4 runs (12 atoms, 8 bands): from 5 s (81 irreducible k-points) to 11 s (1,260 irreducible k-points) on 4 vCPUs (AMD EPYC), summing to 27 s.", "Together these used 38 vCPU-minutes."]}}